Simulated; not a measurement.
{"formula": "Sc3ZnAl", "space_group": "Cmcm", "property": "magnetic ground state among collinear orders", "method": {"name": "r²SCAN", "program": "dft", "known_error": "On metals with no moment on V to Ni or in an f shell in our tests, it told rightly whether a magnet has a net moment or is an antiferromagnet in 4 of 7, gave moments to 7 of 18 that have no magnetic order, and made weak magnets' moments several times too large. Its competing phases and elements may have used any of our builds. Put on one zero, their energies agreed within 0.13 meV per atom in nine of ten, but about one magnetic run in fifty ended in another state."}, "notes": ["The moments are spins alone, and a site's is that within a sphere whose radius is about 0.4 of its atom's shortest bond.", "A label such as Sc1 counts that element's sites, in the structure's order.", "r²SCAN can give a metal moments that are too large, or that the real one lacks, and can choose the wrong order."], "caution": "Some of these results are doubtful; see the notes after them.", "structure": {"cell": {"a": 4.777, "b": 17.759, "c": 4.776}, "sites": [["Sc", "4c", 0, 0.0597, 0.25], ["Sc", "4c", 0, 0.2496, 0.25], ["Sc", "4c", 0, 0.4386, 0.25], ["Zn", "4c", 0, 0.6543, 0.25], ["Al", "4c", 0, 0.8452, 0.25]], "relaxed_in": "r²SCAN", "starting_structure": "a calculated one from the Alexandria database"}, "values": {"magnetic_order": "ferromagnetic", "kind_of_order_is_decided_in_this_method": true, "net_moment_μB_per_formula_unit": 1.29, "magnetisation_T": 0.15, "site_moments_μB": {"Sc1": 0.4, "Sc2": -0.08, "Sc3": 0.38}, "spin_polarisation_at_fermi_level_percent": -9, "list_of_orders": [{"order": "parallel spins", "energy_meV_per_magnetic_atom": 0}, {"order": "spins opposed in none of the Sc1–Sc1 pairs at 3.19 Å, none at 4.78 Å, none of the Sc3–Sc3 pairs at 4.78 Å and all of the Sc1–Sc3 pairs at 6.73 Å", "energy_meV_per_magnetic_atom": 11.8}, {"order": "spins opposed in half of the Sc3–Sc3 pairs at 4.78 Å (0.4 μB on only half of the Sc)", "energy_meV_per_magnetic_atom": 17.3}]}, "ground_state": {"method": "r²SCAN", "program": "dft", "energy_above_hull_meV_per_atom": 41}, "notes_on_the_results": {"notes": ["By their coarse meshes of k-points, the list's energies can be several meV off.", "The polarisation is averaged over about 0.1 eV, and is negative since it favours the minority spin.", "This is the lowest state found from 20 collinear starts. The list's distances and energies, per magnetic atom, are from rougher runs with fewer k-points, on the structure relaxed from parallel spins. With the two compared states relaxed and with the full k-points, the best other state lies 9.9 meV per magnetic atom higher. The list leaves out further states, from +20 up. The atoms that count as magnetic here are 2/3 of the Sc."]}}